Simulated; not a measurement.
{"formula": "CoP3", "space_group": "Im-3", "property": "relaxed structure and ground state", "method": {"name": "revPBE+D3", "program": "dft", "in_general": "The crystal is relaxed with density functional theory in a plane-wave PAW code, using revPBE+D3, with spin. That is revPBE, a GGA functional, with the D3(BJ) correction for dispersion forces. DFT starts from a learned potential's guess (PET-MAD or PET-OMat) where that lies near the starting structure, and from the starting structure too where the guess goes far. A few collinear magnetic orders are tried wherever a moment survives, and the relaxation keeps the starting symmetry unless such an order lowers it. All this is at 0 K, for perfectly ordered crystals, without zero-point energy, spin–orbit coupling or a Hubbard U."}, "structure": {"cell": {"a": 7.591}, "sites": [["Co", "8c", 0.25, 0.25, 0.25], ["P", "24g", 0, 0.1464, 0.3478]], "relaxed_in": "revPBE+D3", "starting_structure": "a measured one from the Crystallography Open Database", "before_relaxation": {"space_group": "Im-3", "cell": {"a": 7.711}, "sites": [["Co", "8c", 0.25, 0.25, 0.25], ["P", "24g", 0, 0.1451, 0.349]]}}, "values": {"volume_Å3_per_atom": 13.67, "density_g_per_cm3": 4.61, "formation_energy_eV_per_atom": -0.624, "band_gap_eV": 0.0, "magnetic_order": "none"}, "measured": ["Measured at an unlisted temperature: a = 7.711 Å (Jeitschko et al., Zeitschrift für anorganische und allgemeine Chemie 626, 1112, 2000; COD 1526482). The relaxed volume is 4.6% smaller. In the measured cell, the relaxed fractional coordinates put every atom within 0.02 Å of its measured place."], "notes_on_the_results": {"notes": ["Relaxed CoP₃: space group Im-3, 16 atoms in the primitive cell, 13.67 Å³ per atom, 4.61 g/cm³", "Neighbours: Co has 6 P at 2.18 Å [CoP₆ octahedron, angles 84 to 96°]. P has 2 Co at 2.18 Å and 2 P at 2.22 and 2.31 Å. The shortest Co–Co distance is 3.80 Å.", "Formation energy: −0.624 eV per atom, from ferromagnetic hcp Co (space group P6_3/mmc) and black P (space group Cmce; measured enthalpies start from red P or else from white P, which lies higher).", "Magnetism: no moments. No lower state came from starting with parallel spins.", "Band gap (revPBE+D3): none, as the valence and conduction bands overlap, by at least 0.13 eV. The density of states at the Fermi level, averaged over about 0.1 eV, is 0.04 per eV per atom."]}, "run_times": {"this_calculation": ["revPBE+D3 single point, 5 runs (16 atoms): from 2 s (6×6×6 k-mesh, light settings) to 12 s (6×6×6 k-mesh, spin-polarised, light settings) on 4 vCPUs (AMD EPYC), summing to 32 s.", "revPBE+D3 relaxation (16 atoms, 6×6×6 k-mesh, 5 steps): 16 s on 4 vCPUs (AMD EPYC).", "revPBE+D3 single point with band energies, 2 runs (16 atoms, 6×6×6 k-mesh): 4 s (bands at 12 k-points) and 8 s (bands at 57 k-points) on 4 vCPUs (AMD EPYC).", "revPBE+D3 single point with band energies (16 atoms, 6×6×6 k-mesh, bands at 213 k-points): 7 s on 16 vCPUs (AMD EPYC).", "s-dftd3, D3 dispersion energies at several volumes (16 atoms): 1 s on 4 vCPUs (Intel Xeon).", "Together these used 5.9 vCPU-minutes."]}}